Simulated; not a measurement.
{"material": "amorphous SiO₂/largely crystalline HfO₂ with an oxide layer of 75% Ta and 25% B", "family": "dipole layers between amorphous silica and largely crystalline hafnia", "design": {"dopant": "Ta", "codopant": "B", "share": 25}, "added_cations_1e14_per_cm2": {"B": 1.81, "Ta": 5.44}, "method": "Learned potentials made this structure. NEP89 quenched the two films, and PET-MAD relaxed them, and then, with every mass set to 25 u, melted the middle of the stack at 5000 K, held it at 3200 K for 4.5 ps, cooled it to 1400 K in 9 ps and then to 100 K, and relaxed it. r²SCAN at 500 eV (PAW, Γ point, dipole correction) then relaxed it for up to 12 steps, towards 0.12 eV/Å. Atoms tagged 0 stayed where the potentials put them, and those tagged 2 moved as one body. The undoped stacks' and crystalline oxides' values were calculated beforehand in the DFT code, with the same PAW files. A threshold shift is the vacuum step of a blank, which is the same stack with a layer of HfO₂, less this stack's.", "check_against_measurements": "This method missed its check: for six elements, differences between mean shifts were 0.32 V off, where 0.25 was allowed and predicting no change gives 0.44. That supports a large change's direction, and not its size. The other quantities are unchecked.", "limits": "There is no silicon channel, gate metal or fixed charge, and the layer was put at the interface by hand. The potentials have no explicit long-range electrostatics. PET-MAD's energies favour large dipoles more than r²SCAN's do, so it probably exaggerates differences between layers. The slab's free faces can set its gap. The melt's height is fixed by an assumed volume for each oxide, which the added thickness mostly repeats.", "note": "This is one small glass. Its step scatters from glass to glass by 0.6 to 1.2 V, depending on the layer, so only the mean of many is a prediction. A state's shares are as the DFT code divides it among the atoms, and another division would give other shares.", "zero_of_the_shifts": "The blank only adds HfO₂ to HfO₂, which should shift nothing, yet its vacuum step lies 0.26 ± 0.05 V from that of the stack with no layer, for an unknown cause. So the zero of these shifts is unsure by about that much, and those from the blank were mostly more negative than the measured ones. This layer's mean shift is negative from the blank and positive from the stack with no layer, so the calculation doesn't show which way it moves a threshold.", "threshold_shift_of_all_cells_V": {"mean": -0.189, "standard_error": 0.071, "cells": 127, "mean_from_the_stack_with_no_layer": 0.075}, "r2SCAN": {"vacuum_step_hafnia_less_silica_eV": -1.245, "slab_gap_eV": 3.686, "highest_filled_state_shares": {"O": 0.96, "Si": 0.0, "Hf": 0.04, "B": 0.0, "Ta": 0.0}, "lowest_empty_state_shares": {"O": 0.36, "Si": 0.0, "Hf": 0.06, "B": 0.0, "Ta": 0.58}, "threshold_shift_V": -0.616, "largest_force_left_eV_per_angstrom": 0.099, "dopants": {"B": {"effective_coordination_number": 2.99, "oxygen_bond_angstrom": 1.368, "share_of_its_oxygens_on_Si": 0.0, "share_of_its_oxygens_on_Hf": 0.5}, "Ta": {"effective_coordination_number": 4.6, "oxygen_bond_angstrom": 1.899, "share_of_its_oxygens_on_Si": 0.13, "share_of_its_oxygens_on_Hf": 0.57}}, "Si_O_Si_bridges": 46, "oxygens_on_one_Si": 4, "O_O_bonds": 0}, "structure_from_the_learned_potentials": {"cell_angstrom": [10.5, 10.5, 29.0], "elements": "O O O O Si O Si O O O O O Si O O Si Si Si O Si Si O O O Si O Si O O Si O O O Si O O O O O Si Si O O Si O O O O O Si Si O O O O O O Si Si O Si O O O Si Si O O Si O O Si O Hf Hf O O O O O O O O O O O O Hf O O Hf Hf O O O Hf Hf O O Hf O Hf Hf O Hf Hf Hf Hf O O Hf O Hf O O O O O O O O O O Hf O O O O Hf Hf Hf Hf O O O O Hf O Hf O O Hf O O O O B O O O O O O O O B Ta Ta Ta Ta O Ta O O O O O Ta O O", "tags": "01001111001000010100011011110001001000001110110010001011111100011010110121211222221112211222122211121112112111222212111121112122211212222221211111111111111111111111111111", "positions_angstrom": [[7.958, 3.794, 7.391], [5.759, 8.486, 9.906], [5.118, 6.359, 5.09], [9.864, 5.05, 5.84], [2.901, 9.74, 9.243], [0.994, 2.898, 9.68], [3.506, 3.92, 10.773], [6.693, 10.463, 12.204], [9.252, 0.925, 7.542], [0.346, 1.408, 5.409], [4.993, 4.224, 11.31], [6.62, 9.999, 7.404], [1.799, 3.466, 8.353], [5.679, 4.941, 7.179], [5.818, 0.955, 5.232], [0.26, 7.714, 11.63], [1.825, 1.175, 6.086], [4.576, 8.301, 11.072], [1.164, 7.209, 6.297], [4.845, 2.131, 5.782], [5.746, 4.946, 5.547], [6.551, 3.683, 9.429], [6.948, 2.453, 11.636], [1.703, 10.051, 6.092], [1.83, 1.773, 10.549], [4.134, 6.759, 11.259], [8.03, 6.495, 11.465], [7.52, 4.976, 11.64], [5.318, 7.782, 7.42], [0.31, 5.913, 6.871], [3.46, 8.271, 5.746], [3.185, 2.384, 11.16], [8.858, 8.914, 8.571], [5.643, 9.071, 8.354], [3.166, 9.006, 10.642], [2.117, 8.838, 8.171], [7.311, 4.863, 5.082], [4.976, 3.59, 5.03], [1.847, 2.175, 7.374], [2.095, 8.552, 6.572], [9.388, 7.498, 9.098], [0.1, 9.244, 12.109], [7.691, 0.603, 9.777], [9.296, 1.217, 5.912], [9.229, 6.249, 18.58], [3.193, 3.995, 9.137], [4.357, 10.012, 8.671], [9.771, 6.56, 7.897], [8.208, 6.74, 9.883], [6.4, 3.652, 7.863], [5.002, 7.804, 5.82], [8.697, 2.614, 5.336], [0.205, 7.655, 10.025], [8.28, 0.032, 5.363], [10.188, 0.114, 9.892], [9.028, 0.961, 12.067], [2.574, 4.842, 11.739], [8.941, 0.028, 8.866], [7.568, 1.003, 11.375], [1.597, 7.146, 12.244], [6.719, 10.214, 5.767], [3.318, 1.574, 5.509], [5.481, 2.404, 7.292], [1.058, 1.166, 11.824], [10.314, 0.199, 11.506], [8.514, 4.124, 5.894], [2.192, 0.63, 9.487], [6.064, 8.851, 5.142], [6.521, 3.863, 11.016], [7.02, 7.572, 12.055], [1.253, 4.799, 7.604], [2.985, 6.303, 12.33], [6.264, 2.401, 22.146], [6.116, 9.518, 19.676], [7.729, 2.398, 23.539], [5.265, 0.785, 20.35], [10.484, 3.889, 20.36], [1.011, 5.901, 22.149], [1.012, 9.405, 22.146], [1.014, 2.404, 22.156], [8.987, 9.414, 21.948], [3.775, 7.655, 23.905], [6.954, 7.362, 14.607], [8.44, 2.532, 18.352], [1.173, 5.146, 18.434], [6.581, 4.146, 23.968], [3.738, 9.415, 21.95], [9.397, 9.619, 19.7], [2.625, 0.939, 20.005], [3.774, 4.153, 23.916], [5.151, 7.649, 22.439], [7.734, 5.898, 23.538], [5.494, 7.55, 20.27], [1.336, 7.654, 23.958], [8.99, 2.402, 21.957], [5.145, 0.651, 22.438], [4.158, 2.096, 19.205], [9.671, 3.912, 16.54], [10.408, 0.712, 20.412], [10.395, 0.654, 22.441], [10.246, 7.821, 20.399], [2.498, 7.572, 15.35], [4.04, 7.168, 18.366], [6.587, 7.649, 23.964], [0.74, 7.171, 18.756], [2.48, 9.408, 20.074], [7.734, 9.402, 23.535], [1.088, 2.25, 19.951], [2.47, 7.363, 19.847], [6.389, 9.696, 17.632], [2.484, 5.901, 23.535], [6.261, 9.4, 22.149], [2.482, 2.402, 23.543], [9.021, 4.153, 23.912], [2.623, 3.492, 19.352], [1.33, 0.651, 23.967], [0.536, 8.123, 14.947], [2.871, 9.672, 15.341], [4.918, 1.448, 15.302], [3.578, 5.254, 18.217], [9.021, 0.65, 23.913], [7.808, 8.347, 19.598], [5.37, 3.47, 20.043], [7.317, 6.399, 19.699], [6.578, 0.651, 23.964], [0.437, 2.365, 18.095], [3.772, 0.654, 23.912], [1.333, 4.155, 23.97], [10.399, 7.654, 22.436], [7.119, 2.412, 19.923], [6.456, 7.935, 16.41], [10.398, 4.15, 22.444], [4.098, 9.266, 18.939], [8.988, 5.904, 21.952], [9.026, 7.655, 23.905], [3.741, 5.899, 21.952], [2.482, 9.406, 23.533], [3.738, 2.406, 21.957], [5.146, 4.147, 22.443], [7.881, 1.503, 15.896], [6.262, 5.897, 22.153], [9.581, 4.294, 18.632], [7.688, 0.397, 19.954], [5.865, 1.8, 18.002], [2.165, 7.464, 17.326], [8.516, 9.248, 13.774], [2.456, 4.668, 18.643], [2.175, 2.065, 14.441], [3.406, 6.551, 13.861], [3.173, 1.466, 17.386], [0.892, 9.29, 18.853], [1.427, 5.614, 15.436], [4.821, 8.823, 12.596], [6.147, 9.701, 15.169], [9.163, 5.937, 14.564], [0.813, 2.153, 14.529], [10.427, 4.707, 15.045], [6.306, 0.753, 16.427], [6.588, 8.928, 13.342], [3.141, 0.953, 15.63], [7.818, 4.416, 19.798], [9.201, 7.878, 14.828], [9.351, 10.455, 17.765], [4.451, 7.612, 16.396], [0.173, 3.197, 13.915], [0.189, 1.336, 15.435], [9.486, 6.832, 12.174], [9.548, 1.566, 17.006], [6.236, 6.627, 18.028], [8.562, 8.132, 16.526]]}, "structure_after_r2SCAN": {"cell_angstrom": [10.5, 10.5, 29.0], "elements": "O O O O Si O Si O O O O O Si O O Si Si Si O Si Si O O O Si O Si O O Si O O O Si O O O O O Si Si O O Si O O O O O Si Si O O O O O O Si Si O Si O O O Si Si O O Si O O Si O Hf Hf O O O O O O O O O O O O Hf O O Hf Hf O O O Hf Hf O O Hf O Hf Hf O Hf Hf Hf Hf O O Hf O Hf O O O O O O O O O O Hf O O O O Hf Hf Hf Hf O O O O Hf O Hf O O Hf O O O O B O O O O O O O O B Ta Ta Ta Ta O Ta O O O O O Ta O O", "tags": "01001111001000010100011011110001001000001110110010001011111100011010110121211222221112211222122211121112112111222212111121112122211212222221211111111111111111111111111111", "positions_angstrom": [[7.958, 3.794, 7.391], [5.732, 8.459, 9.909], [5.118, 6.359, 5.09], [9.864, 5.05, 5.84], [2.905, 9.725, 9.249], [1.002, 2.89, 9.682], [3.504, 3.882, 10.736], [6.817, 10.263, 12.34], [9.252, 0.925, 7.542], [0.346, 1.408, 5.409], [4.986, 4.198, 11.286], [6.62, 9.999, 7.404], [1.799, 3.466, 8.353], [5.679, 4.941, 7.179], [5.818, 0.955, 5.232], [0.198, 7.688, 11.693], [1.825, 1.175, 6.086], [4.55, 8.253, 11.077], [1.164, 7.209, 6.297], [4.845, 2.131, 5.782], [5.746, 4.946, 5.547], [6.555, 3.594, 9.428], [6.806, 2.299, 11.652], [1.703, 10.051, 6.092], [1.826, 1.744, 10.537], [4.081, 6.72, 11.29], [8.024, 6.362, 11.462], [7.562, 4.822, 11.602], [5.318, 7.782, 7.42], [0.31, 5.913, 6.871], [3.46, 8.271, 5.746], [3.198, 2.344, 11.125], [8.858, 8.914, 8.571], [5.643, 9.071, 8.354], [3.156, 8.983, 10.643], [2.117, 8.838, 8.171], [7.311, 4.863, 5.082], [4.976, 3.59, 5.03], [1.847, 2.175, 7.374], [2.095, 8.552, 6.572], [9.372, 7.489, 9.107], [-0.003, 9.222, 12.153], [7.664, 0.508, 9.83], [9.296, 1.217, 5.912], [9.02, 5.592, 18.75], [3.211, 3.967, 9.102], [4.357, 10.012, 8.671], [9.771, 6.56, 7.897], [8.213, 6.699, 9.9], [6.4, 3.652, 7.863], [5.002, 7.804, 5.82], [8.697, 2.614, 5.336], [0.147, 7.64, 10.084], [8.28, 0.032, 5.363], [10.176, 0.112, 9.897], [9.023, 0.976, 12.071], [2.511, 4.791, 11.645], [8.926, 0.024, 8.876], [7.533, 0.88, 11.444], [1.567, 7.133, 12.242], [6.719, 10.214, 5.767], [3.318, 1.574, 5.509], [5.481, 2.404, 7.292], [1.066, 1.119, 11.808], [10.296, 0.184, 11.512], [8.514, 4.124, 5.894], [2.178, 0.607, 9.47], [6.064, 8.851, 5.142], [6.498, 3.742, 11.017], [6.952, 7.38, 12.055], [1.253, 4.799, 7.604], [2.908, 6.218, 12.314], [5.995, 1.697, 22.342], [5.888, 8.839, 19.825], [7.459, 1.695, 23.734], [5.015, 0.066, 20.555], [10.225, 3.205, 20.559], [0.741, 5.198, 22.345], [0.742, 8.702, 22.342], [0.744, 1.7, 22.351], [8.717, 8.71, 22.144], [3.506, 6.951, 24.101], [6.833, 6.931, 14.56], [8.211, 1.881, 18.511], [0.972, 4.465, 18.649], [6.312, 3.443, 24.164], [3.469, 8.712, 22.145], [9.178, 8.934, 19.877], [2.377, 0.246, 20.205], [3.504, 3.449, 24.111], [4.882, 6.946, 22.635], [7.464, 5.194, 23.733], [5.274, 6.851, 20.416], [1.067, 6.95, 24.154], [8.72, 1.698, 22.152], [4.876, -0.052, 22.634], [3.92, 1.41, 19.44], [9.489, 3.376, 16.706], [10.174, 0.022, 20.607], [10.126, -0.05, 22.636], [10.035, 7.14, 20.583], [2.303, 6.97, 15.509], [3.845, 6.503, 18.487], [6.317, 6.945, 24.16], [0.546, 6.49, 18.942], [2.257, 8.72, 20.261], [7.464, 8.699, 23.73], [0.848, 1.577, 20.165], [2.27, 6.686, 20.012], [6.163, 9.007, 17.761], [2.214, 5.198, 23.73], [5.991, 8.697, 22.345], [2.212, 1.699, 23.739], [8.752, 3.449, 24.108], [2.4, 2.82, 19.603], [1.06, -0.053, 24.163], [0.356, 7.514, 15.03], [2.665, 9.053, 15.613], [4.682, 0.819, 15.587], [3.377, 4.582, 18.452], [8.751, -0.053, 24.109], [7.587, 7.682, 19.767], [5.142, 2.779, 20.267], [7.082, 5.74, 19.782], [6.309, -0.052, 24.16], [0.183, 1.743, 18.316], [3.502, -0.05, 24.107], [1.063, 3.451, 24.166], [10.129, 6.95, 22.632], [6.905, 1.748, 20.111], [6.254, 7.323, 16.422], [10.128, 3.447, 22.64], [3.869, 8.582, 19.104], [8.719, 5.2, 22.148], [8.756, 6.951, 24.101], [3.471, 5.195, 22.148], [2.213, 8.702, 23.729], [3.469, 1.702, 22.153], [4.876, 3.444, 22.639], [7.679, 0.885, 16.097], [5.993, 5.193, 22.349], [9.366, 3.632, 18.81], [7.46, -0.274, 20.101], [5.65, 1.112, 18.25], [1.969, 6.79, 17.49], [8.457, 8.866, 13.971], [2.25, 3.99, 18.876], [2.021, 1.422, 14.57], [3.263, 6.256, 13.876], [2.912, 0.873, 17.617], [0.669, 8.598, 19.026], [1.294, 4.996, 15.534], [4.817, 8.752, 12.604], [6.011, 9.156, 15.293], [9.057, 5.353, 14.52], [0.675, 1.555, 14.733], [10.249, 4.13, 15.187], [6.103, 0.132, 16.642], [6.564, 8.669, 13.409], [2.888, 0.339, 15.869], [7.575, 3.758, 19.944], [9.016, 7.306, 14.862], [9.146, 9.797, 17.93], [4.263, 6.93, 16.491], [0.011, 2.585, 14.128], [0.083, 0.745, 15.678], [9.442, 6.751, 12.245], [9.341, 0.916, 17.195], [6.052, 6.022, 18.098], [8.373, 7.427, 16.579]]}, "run_times": ["melt and quench of 2 cells with the learned potential PET-MAD, 64 runs (170 atoms): 2,229 to 7,857 s each on 4 vCPUs (AMD EPYC, Intel Xeon).", "r²SCAN relaxation, 128 runs (170 atoms): 117 to 1,176 s each on 16 vCPUs (AMD EPYC, Intel Xeon).", "HSE06 single point, 4 runs (170 atoms): 427 to 1,407 s each on 16 vCPUs (AMD EPYC, Intel Xeon)."]}